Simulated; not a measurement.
{"film": "amorphous Ga–Zn oxide (Ga:Zn = 1:1)", "defect": "one H in an oxygen vacancy", "method": "Plane-wave PAW DFT in VASP 6.6.1, with the potentials In_d, Ga_d_GW, Zn, O and H, at 450 eV, in a periodic amorphous cell of about 72 metal atoms, made self-consistent at the one k-point (¼, ¼, ¼). Each run begins with a rough one in PBEsol, which in a charged cell gives a BRMIX warning, as it starts from neutral atoms. Every run is a single point at a structure that r²SCAN relaxed in our DFT code, in a cell that a learned potential had quenched. A defect's structure is a minimum from a search about one site. It needn't be the lowest there, nor its charge the stable one. The cell has one defect for about 100 O, and a uniform background cancels any charge. Its O are matched to the perfect film's by the least movement, which also names any vacant site, and a distance from the defect is from the nearest of that site and its H. r²SCAN and LAK are meta-GGAs, and HSE06 is a screened hybrid. A shift is a core electron's binding energy, as XPS sees it, less its element's mean in the perfect cell. An initial-state shift has no hole, and is that of the depth of r²SCAN's 1s level, for the metals too. A shift with the hole comes from the cost in total energy of taking an electron from one atom's O 1s, In 3d, Ga 2p or Zn 2p shell and out of the cell, while the valence electrons relax, without spin, and the atoms and the other core electrons are held. That cost less the 1s level's depth is set against its mean over eight O, or two atoms of that metal, drawn at random from the perfect cell, and the difference is added to the initial-state shift. A defect's cell is aligned with the perfect one on the levels of the half of the atoms that lie furthest from the defect. The atoms described are any hydroxyl's O, the nearest metal to any H on metal and, where electrons are trapped, the nearby metal or pair of metals whose spheres gain most s electrons in r²SCAN. Beside an H, those must also match the metals that hold the electrons in our DFT code. If that leaves no O or no metal, the most changed one is added, which is that within 4 Å whose 1s level the defect moves most, up or down. In, Ga and Zn count as bonded to O within 2.65, 2.35 and 2.5 Å, and to H within 2.45, 2.2 and 2.25, and H to O within 1.3.", "film's_making": "The film is modelled by 8 cubic, periodic and stoichiometric cells of 162 atoms, with no surface and no hydrogen of their own. A learned potential cooled each from a melt, at 10 K/ps from 1,900 to 700 K, at no pressure. r²SCAN relaxed the cells to zero pressure, though a cube keeps a shear stress of about 1 GPa, and aged them: it put a vacancy (neutral, and +2) or a proton at each O, or a hydride beside each metal atom, relaxed, undid that and relaxed again, and kept any form that was over 0.04 eV lower with no O–O or metal–metal bond. A wider search can still find lower ones. A sputtered or ALD film isn't made so, and its structure may differ.", "known_errors": "An initial-state shift can have the wrong sign beside a defect: in our first 450 or so defects, r²SCAN's hole added 0.4 to 1.0 eV at a hydroxyl, and took 0.3 to 1.0 eV from a metal with trapped electrons, 0.2 ± 0.1 from a hydride's metal and 0.1 ± 0.2 from an O beside a vacancy. Beside a charged defect that was alone, with no free carriers, the shifts would be roughly 0.2 eV higher for each positive charge and lower for each negative one, which can be 100% of them, and that isn't added. The few drawn atoms leave the zero of the shifts with a hole unsure by about 0.04 eV, or 8% of a shift of 0.5 eV. In five defects' cells, a cutoff of 600 eV or four k-points moved r²SCAN's shifts by at most 0.01 eV, or 2% of their mean size. Between gases, such shifts were within about 5% of those of PySCF with all electrons, though each metal had only two or three gases. No larger cell was tried, and no second code has repeated a film.", "lab_check": "Against hydroxyls' measured O 1s shifts in eight crystalline hydroxides and oxyhydroxides, r²SCAN's were 14% (0.16 eV) off on average, mostly too small, which passes our bar of 25%. LAK's and HSE06's were 12% off. In amorphous InGaZnO₄, ZnGa₂O₄ and ZnAl₂O₄, seven separations of O 1s from a metal's line, less the same in that metal's own oxide, were 92% (0.23 eV) off in r²SCAN, which misses that bar, though the sources themselves scatter by 0.1 to 0.3 eV. The shifts of metal–metal bonds in GaSe and InSe had the right sign and were 33% too small, but are too few for a test. No shift at a vacancy or a hydride was checked.", "series": "XPS shifts: single H atoms in oxygen vacancies in amorphous Ga–Zn oxide (Ga:Zn = 1:1)", "cell": {"name": "cell 4, site 106", "atoms_with_no_defect": "Ga36 Zn36 O90", "side_Å": 12.64, "film's_density_g/cm³": 5.17}, "charge": "−1", "hydrogen_is": "H on metal", "metals_about_the_vacant_site_in_the_perfect_film": "GaZn2", "atoms_within_4_Å_of_the_defect_or_described_below,_by_their_numbers_in_this_cell,_xyz_in_Å": "the vacant site: -0.11 0.87 -0.01; H 161: 0.00 0.00 0.00; Zn 36: 1.30 1.11 -0.26; Zn 38: -0.81 -0.83 -1.06; O 141: -0.10 2.54 -0.04; O 117: 2.54 -0.25 -0.79; Ga 24: -1.31 2.88 1.38; O 84: -1.99 1.27 2.06; O 128: -2.28 -1.40 1.00; O 106: -0.38 -2.82 -0.53; Ga 33: -0.18 3.27 -1.71; O 103: 1.59 2.73 -2.02; O 143: 2.71 2.19 0.86; O 122: -2.49 -0.66 -1.97; O 73: -0.02 -1.51 -2.93; O 140: 1.74 -2.49 1.47; Ga 3: -3.21 0.16 1.23; O 104: -1.41 2.41 -2.78; O 83: 0.18 3.14 2.64; Zn 61: 2.91 -2.07 -0.06; Zn 68: -1.48 -1.93 2.69; Zn 39: -2.21 -3.10 0.01; Zn 50: -2.85 1.08 -2.66; Ga 26: 1.86 3.45 2.00; Ga 8: 0.47 -3.12 -2.17; Ga 15: 0.54 -3.70 0.87; Ga 5: 1.67 -1.71 3.13; O 105: -0.01 -1.28 3.78; Zn 42: -2.79 4.64 0.83", "about_this_form": ["Its H is bonded as at charge +1, and metals nearby trap the two further electrons. Except in Ga-rich films with no In, such forms nearly always lie over their site's form at +1 in HSE06, even with the Fermi level at the conduction edge."], "atoms": [{"line": "O 1s of atom 103", "is": "the most changed O within 4 Å", "neighbours_(and_how_many_O_each_metal_has)": "Ga at 1.87 Å (4 O), Ga at 1.87 Å (4 O), Zn at 2.04 Å (4 O), Zn at 2.41 Å (4 O)", "from_the_defect_Å": 3.22, "in_the_perfect_film": "Ga at 1.88 Å (4 O), Ga at 1.94 Å (4 O), Zn at 2.11 Å (4 O), Zn at 2.12 Å (4 O)", "moved_from_there_Å": 0.3, "initial-state_shift_in_r²SCAN_eV": 0.3, "of_which_the_change_from_the_perfect_film_eV": -0.58, "shift_with_the_hole_eV": {"r²SCAN": 0.26, "LAK": 0.26, "HSE06": 0.3}}, {"line": "Zn 2p of atom 38", "is": "the nearest metal to an H on metal", "neighbours": "O at 1.92, 2.11 and 2.14 Å; H at 1.57 Å; nearest metal Ga at 2.85 Å", "from_the_defect_Å": 1.57, "in_the_perfect_film": "O at 1.92, 1.98, 2.11, 2.28 and 2.32 Å; nearest metal Zn at 2.82 Å", "moved_from_there_Å": 0.24, "initial-state_shift_in_r²SCAN_eV": 0.63, "of_which_the_change_from_the_perfect_film_eV": 0.46, "shift_with_the_hole_eV": {"r²SCAN": 0.33, "LAK": 0.3, "HSE06": 0.28}}, {"line": "Ga 2p of atom 24", "is": "a metal with a share of the trapped electrons", "neighbours": "O at 1.87, 1.89 and 1.96 Å; nearest metal Zn at 2.37 Å", "from_the_defect_Å": 2.72, "in_the_perfect_film": "O at 1.80, 1.84, 1.85 and 1.88 Å; nearest metal Zn at 3.12 Å", "moved_from_there_Å": 0.97, "s_electrons_gained_in_r²SCAN": 0.13, "initial-state_shift_in_r²SCAN_eV": -0.58, "of_which_the_change_from_the_perfect_film_eV": -0.48, "shift_with_the_hole_eV": {"r²SCAN": -0.97, "LAK": -1.02, "HSE06": -1.08}}, {"line": "Zn 2p of atom 42", "is": "a metal with a share of the trapped electrons", "neighbours": "O at 1.95, 1.98 and 2.08 Å; nearest metal Ga at 2.37 Å", "from_the_defect_Å": 4.7, "in_the_perfect_film": "O at 1.89, 1.89, 2.08 and 2.21 Å; nearest metal Zn at 2.98 Å", "moved_from_there_Å": 0.26, "s_electrons_gained_in_r²SCAN": 0.09, "initial-state_shift_in_r²SCAN_eV": 0.04, "of_which_the_change_from_the_perfect_film_eV": -0.2, "shift_with_the_hole_eV": {"r²SCAN": -0.58, "LAK": -0.66, "HSE06": -0.68}}], "other_atoms_within_4_Å": {"columns": "the atom (and its neighbours), its distance from the defect in Å, its initial-state shift in r²SCAN, and the change in that from the perfect film, in eV", "rows": ["Zn 36 (4 O and 1 H, was 4 O) 1.46 0.39 0.33", "O 141 (Ga2Zn, was Ga2Zn2) 1.68 -0.35 -0.45", "O 117 (GaZn2) 2.67 -0.55 -0.09", "O 84 (Ga2Zn) 2.83 -0.46 -0.43", "O 128 (GaZn2, was GaZn3) 2.85 -0.31 -0.40", "O 106 (Ga2Zn2) 2.90 0.38 -0.07", "Ga 33 (4 O) 2.94 0.20 -0.24", "O 143 (GaZn3) 3.24 0.40 -0.20", "O 122 (GaZn2, was GaZn3) 3.24 -0.23 -0.05", "O 73 (GaZn3) 3.30 0.12 0.17", "O 140 (Ga2Zn) 3.38 0.07 0.00", "Ga 3 (4 O) 3.42 -0.32 -0.14", "O 104 (Ga2Zn) 3.42 0.33 -0.10", "O 83 (Ga3) 3.50 0.06 -0.49", "Zn 61 (5 O) 3.57 -0.12 0.01", "Zn 68 (4 O) 3.62 -0.12 -0.09", "Zn 39 (4 O) 3.80 0.15 -0.12", "Zn 50 (4 O) 3.81 -0.01 -0.04", "Ga 26 (4 O) 3.82 -0.11 -0.19", "Ga 8 (4 O) 3.83 0.14 0.12", "Ga 15 (4 O) 3.84 -0.30 -0.04", "Ga 5 (4 O) 3.94 0.05 0.02", "O 105 (GaZn3) 3.99 -0.11 0.05"]}, "initial-state_shifts_in_r²SCAN_of_the_cell's_89_O": {"mean_change_from_the_perfect_film_of_the_13_within_4_Å_eV": -0.2, "greatest_eV": {"here": 0.99, "at_the_same_sites_in_the_perfect_film": 1.13}, "number_over_+0.8_eV": {"here": 2, "at_the_same_sites_in_the_perfect_film": 2}}, "rough_addition_to_the_shifts_beside_the_defect_if_it_were_alone,_with_no_background_or_free_carriers,_as_a_point_charge_in_the_film's_calculated_static_permittivity_eV": -0.25, "mean_seconds_for_one_hole_on_16_vCPUs,_with_the_last_two_starting_from_r²SCAN's_orbitals": {"the start in PBEsol": 236, "r²SCAN": 284, "LAK": 319, "HSE06": 2791}, "run_times": ["r²SCAN ground state, with core levels and field gradients, in VASP, 2 runs (162 atoms): 352 to 616 s each on 16 vCPUs (AMD EPYC).", "single points with a core hole in r²SCAN, then LAK, then HSE06, in VASP, 4 runs (162 atoms): 3,012 to 4,288 s each on 16 vCPUs (AMD EPYC).", "LAK ground state, with core levels and field gradients, in VASP (162 atoms): 427 s on 16 vCPUs (AMD EPYC).", "HSE06 ground state, with core levels and field gradients, in VASP (162 atoms): 2,748 s on 16 vCPUs (Intel Xeon)."]}